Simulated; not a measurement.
{"material": "amorphous SiO₂/largely crystalline HfO₂ with an oxide layer of 75% Ga and 25% C", "family": "dipole layers between amorphous silica and largely crystalline hafnia", "design": {"dopant": "C", "codopant": "Ga", "share": 75}, "added_cations_1e14_per_cm2": {"C": 1.81, "Ga": 5.44}, "method": "Learned potentials made this structure. NEP89 quenched the two films, and PET-MAD relaxed them, and then, with every mass set to 25 u, melted the middle of the stack at 5000 K, held it at 3200 K for 4.5 ps, cooled it to 1400 K in 9 ps and then to 100 K, and relaxed it. r²SCAN at 500 eV (PAW, Γ point, dipole correction) then relaxed it for up to 12 steps, towards 0.12 eV/Å. Atoms tagged 0 stayed where the potentials put them, and those tagged 2 moved as one body. The undoped stacks' and crystalline oxides' values were calculated beforehand in the DFT code, with the same PAW files. A threshold shift is the vacuum step of a blank, which is the same stack with a layer of HfO₂, less this stack's. In trials with C alone, no chain of bonds joined the silica to the hafnia in 12 of 16 cells. The shift of such a cell is that of two separate faces with the oxide between them, and not of a bonded gate stack. About half of the carbon was free CO₂.", "check_against_measurements": "This method missed its check: for six elements, differences between mean shifts were 0.32 V off, where 0.25 was allowed and predicting no change gives 0.44. That supports a large change's direction, and not its size. The other quantities are unchecked. No measured shift was compared for C. No measured shift was compared for Ga.", "limits": "There is no silicon channel, gate metal or fixed charge, and the layer was put at the interface by hand. The potentials have no explicit long-range electrostatics. PET-MAD's energies favour large dipoles more than r²SCAN's do, so it probably exaggerates differences between layers. The slab's free faces can set its gap. The melt's height is fixed by an assumed volume for each oxide, which the added thickness mostly repeats.", "note": "This is one small glass. Its step scatters from glass to glass by 0.6 to 1.2 V, depending on the layer, so only the mean of many is a prediction. A state's shares are as the DFT code divides it among the atoms, and another division would give other shares.", "zero_of_the_shifts": "The blank only adds HfO₂ to HfO₂, which should shift nothing, yet its vacuum step lies 0.26 ± 0.05 V from that of the stack with no layer, for an unknown cause. So the zero of these shifts is unsure by about that much, and those from the blank were mostly more negative than the measured ones.", "threshold_shift_of_all_cells_V": {"mean": 0.051, "standard_error": 0.082, "cells": 126, "mean_from_the_stack_with_no_layer": 0.314}, "r2SCAN": {"vacuum_step_hafnia_less_silica_eV": -1.823, "slab_gap_eV": 4.128, "highest_filled_state_shares": {"O": 0.94, "Si": 0.03, "Hf": 0.0, "C": 0.0, "Ga": 0.02}, "lowest_empty_state_shares": {"O": 0.44, "Si": 0.0, "Hf": 0.46, "C": 0.01, "Ga": 0.09}, "threshold_shift_V": -0.1, "largest_force_left_eV_per_angstrom": 0.102, "dopants": {"C": {"effective_coordination_number": 2.94, "oxygen_bond_angstrom": 1.282, "share_of_its_oxygens_on_Si": 0.0, "share_of_its_oxygens_on_Hf": 0.67}, "Ga": {"effective_coordination_number": 4.17, "oxygen_bond_angstrom": 1.862, "share_of_its_oxygens_on_Si": 0.15, "share_of_its_oxygens_on_Hf": 0.65}}, "Si_O_Si_bridges": 46, "oxygens_on_one_Si": 4, "O_O_bonds": 0}, "structure_from_the_learned_potentials": {"cell_angstrom": [10.5, 10.5, 29.0], "elements": "O O O O O Si O Si O O O O Si O Si O Si O Si O O O O Si O Si Si Si O Si O O O Si O Si Si O Si Si O O Si O O Si O Si O O O O O O O Si Si O O O O Si O O O O O O Si O O Si O O O O Hf O Hf Hf Hf Hf O O O O O O O Hf O O O O O O Hf O Hf Hf O O O O O O Hf O O O O Hf O Hf O O O Hf O Hf O O O O Hf O O O O O Hf Hf Hf O O Hf Hf O O Hf O Hf Hf Hf O O C O O O Ga Ga Ga O O O Ga O O O C Ga Ga O O", "tags": "111010001010100110011111111010010001111111010010001100111010000001000010112111222221212221211121221211112122112121212222221122122212111112112112111111111111111111111", "positions_angstrom": [[4.262, 2.128, 9.938], [2.496, 7.822, 9.996], [7.449, 6.808, 9.552], [7.817, 4.798, 8.038], [1.11, 3.449, 12.573], [1.522, 1.25, 6.287], [5.402, 3.393, 7.781], [4.64, 0.647, 6.418], [6.007, 10.191, 13.022], [2.52, 8.545, 5.467], [3.623, 4.747, 9.708], [1.077, 5.396, 6.768], [4.352, 0.583, 9.442], [9.558, 6.74, 7.999], [8.636, 4.002, 6.882], [9.476, 0.964, 9.401], [2.638, 7.85, 11.615], [3.071, 0.876, 6.173], [10.462, 2.067, 8.64], [3.94, 8.678, 12.117], [1.331, 8.479, 12.302], [9.298, 5.166, 10.338], [2.661, 1.68, 11.776], [8.976, 5.453, 11.966], [0.038, 1.137, 11.804], [10.215, 8.388, 12.45], [5.389, 9.317, 11.8], [1.106, 8.886, 6.184], [7.401, 5.83, 12.009], [4.436, 5.568, 5.786], [0.708, 10.421, 5.724], [0.771, 2.757, 9.927], [4.964, 9.688, 5.785], [10.241, 6.297, 6.58], [1.336, 2.779, 5.682], [6.714, 1.117, 12.622], [3.886, 5.333, 11.177], [7.853, 0.933, 11.48], [4.075, 2.457, 11.526], [9.326, 0.454, 10.971], [2.802, 6.264, 11.938], [9.083, 4.296, 13.081], [2.011, 4.146, 6.314], [9.508, 9.355, 11.322], [1.316, 8.785, 7.811], [4.153, 4.334, 8.266], [4.005, 3.988, 12.048], [5.995, 3.208, 6.257], [0.04, 7.7, 5.802], [4.352, 5.691, 7.407], [9.868, 8.855, 13.992], [7.352, 1.762, 13.937], [7.597, 3.036, 6.151], [9.241, 5.176, 5.912], [2.957, 10.268, 9.31], [1.132, 2.29, 11.461], [6.661, 6.785, 10.958], [9.753, 3.099, 7.623], [6.572, 8.278, 11.517], [5.626, 4.54, 5.392], [3.855, 8.33, 7.706], [4.02, 8.399, 6.076], [4.667, 7.1, 5.34], [5.421, 1.825, 5.653], [1.115, 1.322, 7.832], [5.268, 10.26, 10.485], [2.792, 3.655, 7.667], [5.012, 0.698, 8.002], [2.661, 8.774, 8.728], [3.067, 4.83, 5.272], [5.16, 6.255, 10.898], [8.626, 5.834, 8.968], [9.21, 8.631, 19.601], [5.883, 0.516, 20.002], [2.275, 2.203, 23.727], [0.131, 0.342, 17.708], [5.497, 1.593, 18.326], [6.824, 8.659, 18.356], [7.524, 8.601, 23.3], [2.273, 6.014, 22.204], [0.524, 8.602, 23.302], [0.524, 3.35, 23.302], [7.525, 7.128, 21.912], [9.327, 0.678, 19.974], [0.524, 9.852, 21.718], [0.788, 1.218, 14.71], [0.525, 1.879, 21.912], [5.775, 7.456, 23.726], [0.525, 4.602, 21.719], [2.292, 7.705, 17.137], [9.272, 9.895, 23.673], [0.882, 2.97, 17.984], [1.068, 8.175, 18.691], [9.817, 7.933, 16.566], [9.273, 2.203, 23.726], [9.275, 3.388, 19.5], [4.025, 8.6, 23.303], [7.523, 1.878, 21.912], [7.246, 1.173, 15.799], [5.773, 6.014, 22.204], [6.878, 7.821, 15.45], [2.294, 5.811, 20.069], [5.782, 5.773, 20.04], [1.97, 0.551, 20.0], [2.274, 7.454, 23.728], [7.601, 1.073, 18.046], [5.773, 0.765, 22.201], [9.274, 7.454, 23.727], [5.718, 0.003, 16.562], [2.738, 3.197, 15.491], [4.022, 4.6, 21.721], [0.422, 9.866, 19.587], [7.524, 9.851, 21.716], [9.749, 7.149, 18.376], [4.022, 9.85, 21.719], [8.909, 2.435, 16.086], [2.272, 9.896, 23.676], [2.273, 0.765, 22.202], [0.524, 7.128, 21.913], [9.274, 0.766, 22.201], [5.774, 2.205, 23.727], [5.773, 4.646, 23.678], [8.609, 10.206, 15.738], [9.335, 5.826, 20.019], [7.524, 3.35, 23.302], [4.024, 1.878, 21.913], [2.575, 6.018, 15.844], [4.024, 7.127, 21.916], [7.522, 4.601, 21.719], [2.271, 4.645, 23.679], [7.428, 4.654, 19.619], [9.274, 6.015, 22.203], [7.576, 9.97, 19.57], [5.725, 3.338, 19.342], [4.014, 7.972, 17.89], [0.233, 10.187, 15.655], [3.974, 4.716, 19.635], [9.273, 4.644, 23.675], [2.418, 3.334, 19.985], [9.438, 1.999, 18.066], [5.774, 9.896, 23.675], [0.664, 4.454, 19.638], [5.634, 8.557, 16.798], [4.024, 3.35, 23.303], [3.487, 4.415, 17.691], [0.68, 5.616, 17.878], [3.845, 6.243, 15.462], [3.645, 1.485, 17.843], [7.89, 6.106, 17.858], [5.436, 2.003, 12.227], [9.171, 3.882, 14.844], [2.26, 1.914, 18.834], [1.394, 2.877, 14.266], [0.421, 4.159, 15.276], [1.892, 9.21, 16.045], [9.786, 6.834, 12.314], [8.539, 8.357, 15.298], [4.144, 7.459, 15.365], [8.24, 5.24, 15.815], [4.675, 5.297, 15.293], [7.922, 5.092, 17.023], [4.349, 3.635, 16.176], [1.66, 4.342, 16.678], [5.792, 2.609, 16.435], [7.616, 3.996, 17.585]]}, "structure_after_r2SCAN": {"cell_angstrom": [10.5, 10.5, 29.0], "elements": "O O O O O Si O Si O O O O Si O Si O Si O Si O O O O Si O Si Si Si O Si O O O Si O Si Si O Si Si O O Si O O Si O Si O O O O O O O Si Si O O O O Si O O O O O O Si O O Si O O O O Hf O Hf Hf Hf Hf O O O O O O O Hf O O O O O O Hf O Hf Hf O O O O O O Hf O O O O Hf O Hf O O O Hf O Hf O O O O Hf O O O O O Hf Hf Hf O O Hf Hf O O Hf O Hf Hf Hf O O C O O O Ga Ga Ga O O O Ga O O O C Ga Ga O O", "tags": "111010001010100110011111111010010001111111010010001100111010000001000010112111222221212221211121221211112122112121212222221122122212111112112112111111111111111111111", "positions_angstrom": [[4.148, 2.148, 9.908], [2.577, 7.797, 9.98], [7.413, 6.77, 9.53], [7.817, 4.798, 8.038], [1.202, 3.729, 12.4], [1.522, 1.25, 6.287], [5.402, 3.393, 7.781], [4.64, 0.647, 6.418], [6.054, 10.223, 12.99], [2.52, 8.545, 5.467], [3.674, 4.785, 9.717], [1.077, 5.396, 6.768], [4.305, 0.605, 9.42], [9.558, 6.74, 7.999], [8.636, 4.002, 6.882], [9.452, 1.014, 9.381], [2.703, 7.875, 11.596], [3.071, 0.876, 6.173], [10.462, 2.067, 8.64], [4.013, 8.659, 12.131], [1.439, 8.629, 12.216], [9.366, 5.259, 10.321], [2.549, 1.715, 11.781], [9.097, 5.668, 11.908], [-0.116, 1.388, 11.857], [10.327, 8.598, 12.366], [5.417, 9.361, 11.769], [1.106, 8.886, 6.184], [7.525, 6.009, 12.044], [4.436, 5.568, 5.786], [0.708, 10.421, 5.724], [0.76, 2.798, 9.895], [4.964, 9.688, 5.785], [10.241, 6.297, 6.58], [1.336, 2.779, 5.682], [6.662, 1.173, 12.544], [3.892, 5.338, 11.206], [7.778, 0.967, 11.388], [3.972, 2.453, 11.498], [9.292, 0.583, 10.953], [2.815, 6.293, 11.955], [9.27, 4.526, 13.015], [2.011, 4.146, 6.314], [9.6, 9.502, 11.217], [1.316, 8.785, 7.811], [4.153, 4.334, 8.266], [3.948, 3.977, 12.064], [5.995, 3.208, 6.257], [0.04, 7.7, 5.802], [4.352, 5.691, 7.407], [10.036, 9.22, 13.837], [7.32, 1.98, 13.746], [7.597, 3.036, 6.151], [9.241, 5.176, 5.912], [2.924, 10.272, 9.299], [1.072, 2.432, 11.461], [6.68, 6.822, 10.96], [9.753, 3.099, 7.623], [6.588, 8.352, 11.387], [5.626, 4.54, 5.392], [3.855, 8.33, 7.706], [4.02, 8.399, 6.076], [4.667, 7.1, 5.34], [5.421, 1.825, 5.653], [1.115, 1.322, 7.832], [5.22, 10.313, 10.478], [2.792, 3.655, 7.667], [5.012, 0.698, 8.002], [2.661, 8.774, 8.728], [3.067, 4.83, 5.272], [5.219, 6.2, 11.04], [8.626, 5.834, 8.968], [9.647, 9.656, 19.458], [6.322, 1.54, 19.828], [2.732, 3.257, 23.514], [0.51, 1.242, 17.532], [5.949, 2.596, 18.153], [7.196, 9.516, 18.349], [7.982, 9.654, 23.088], [2.73, 7.068, 21.992], [0.981, 9.656, 23.09], [0.982, 4.404, 23.09], [7.982, 8.181, 21.7], [9.78, 1.69, 19.775], [0.981, 10.906, 21.505], [1.241, 1.857, 14.665], [0.982, 2.933, 21.7], [6.232, 8.51, 23.514], [0.982, 5.656, 21.507], [2.682, 8.342, 17.11], [9.729, 10.948, 23.461], [1.3, 3.911, 17.784], [1.474, 9.094, 18.601], [10.154, 8.851, 16.479], [9.73, 3.257, 23.513], [9.759, 4.364, 19.352], [4.482, 9.654, 23.091], [7.98, 2.932, 21.699], [7.612, 1.903, 15.636], [6.23, 7.068, 21.992], [7.182, 8.55, 15.556], [2.734, 6.85, 19.84], [6.261, 6.79, 19.834], [2.411, 1.581, 19.783], [2.731, 8.508, 23.516], [8.022, 1.962, 17.886], [6.23, 1.819, 21.989], [9.731, 8.508, 23.515], [6.103, 0.821, 16.54], [3.149, 3.972, 15.281], [4.479, 5.654, 21.508], [0.883, 10.85, 19.399], [7.981, 10.905, 21.504], [10.158, 8.142, 18.29], [4.479, 10.904, 21.506], [9.284, 3.14, 15.887], [2.729, 10.949, 23.464], [2.73, 1.819, 21.99], [0.981, 8.182, 21.701], [9.731, 1.82, 21.988], [6.231, 3.258, 23.514], [6.23, 5.7, 23.466], [8.98, 10.944, 15.54], [9.785, 6.814, 19.843], [7.981, 4.404, 23.09], [4.481, 2.932, 21.701], [2.902, 6.821, 15.57], [4.481, 8.181, 21.704], [7.979, 5.655, 21.507], [2.728, 5.699, 23.467], [7.863, 5.612, 19.433], [9.731, 7.069, 21.991], [7.989, 10.937, 19.393], [6.182, 4.364, 19.125], [4.434, 8.487, 17.902], [0.604, 10.868, 15.624], [4.428, 5.828, 19.381], [9.73, 5.698, 23.463], [2.887, 4.377, 19.761], [9.838, 2.937, 17.925], [6.232, 10.95, 23.463], [1.122, 5.427, 19.436], [5.963, 9.363, 16.826], [4.481, 4.404, 23.091], [3.933, 5.34, 17.456], [1.174, 6.598, 17.661], [4.191, 7.068, 15.269], [4.109, 2.496, 17.64], [8.349, 6.957, 17.679], [5.325, 1.969, 12.177], [9.589, 4.578, 14.755], [2.732, 2.94, 18.631], [1.783, 3.5, 14.103], [0.844, 4.885, 15.045], [2.251, 9.873, 16.049], [9.899, 7.045, 12.242], [8.816, 9.081, 15.207], [4.488, 8.289, 15.339], [8.802, 6.087, 15.657], [5.012, 6.132, 15.017], [8.46, 5.943, 16.857], [4.76, 4.459, 15.944], [2.086, 5.178, 16.408], [6.267, 3.505, 16.221], [8.211, 4.827, 17.427]]}, "run_times": ["melt and quench of 2 cells with the learned potential PET-MAD, 64 runs (165 atoms): 2,053 to 5,381 s each on 4 vCPUs (AMD EPYC, Intel Xeon).", "r²SCAN relaxation, 126 runs (165 atoms): 139 to 1,157 s each on 16 vCPUs (AMD EPYC, Intel Xeon).", "HSE06 single point, 4 runs (165 atoms): 400 to 751 s each on 16 vCPUs (AMD EPYC, Intel Xeon)."]}